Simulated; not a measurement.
{"formula": "ZrC", "space_group": "Fm-3m", "property": "a calculation that gave no result", "of": "an insulator's band gap by Slater's half-occupation idea, a semilocal stand-in for GW", "method": {"name": "the DFT-1/2 method, starting from the crystal as relaxed in HSE06", "program": "our DFT code", "in_general": "Ferreira, Marques and Teles's method (2008) adds to PBEsol the change in an atom's potential on losing half an electron, cut off to give the widest gap. It is self-consistent, without spin–orbit coupling. Against Tran and Blaha's measured gaps (2017), ours average 0.3 eV too wide for 32 semiconductors (at worst 1.0), and too narrow for five wide-gap oxides (0.5), seven wide-gap halides (1.0), and copper(I) oxide and halides (0.9). Quantum ESPRESSO 7.5's atomic code gives that change in the potential, and VASP the levels. Our own scripts trim the change, add it to the PAW data, choose the shells and radii, and find the band edges."}, "notes": ["Its times may leave out other runs that it had begun."], "structure": {"cell": {"a": 4.691}, "sites": [["Zr", "4a", 0, 0, 0], ["C", "4b", 0.5, 0.5, 0.5]], "relaxed_in": "HSE06", "starting_structure": "a measured one from the Crystallography Open Database"}, "notes_on_the_results": {"notes": ["PBEsol-1/2 corrects the shells at the top of the valence bands, and the crystal is plainly a metal, which has no such top."]}, "run_times": {"this_calculation": ["Our DFT code, r²SCAN single point with band energies (2 atoms, 12×12×12 k-mesh, bands at 256 k-points): 2 s on 4 vCPUs (Intel Xeon)."]}}